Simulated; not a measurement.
{"material": "amorphous SiO₂/largely crystalline HfO₂ with an oxide layer of 50% Lu and 50% Y", "family": "dipole layers between amorphous silica and largely crystalline hafnia", "design": {"dopant": "Lu", "codopant": "Y", "share": 50}, "added_cations_1e14_per_cm2": {"Lu": 3.63, "Y": 3.63}, "method": "Learned potentials made this structure. NEP89 quenched the two films, and PET-MAD relaxed them, and then, with every mass set to 25 u, melted the middle of the stack at 5000 K, held it at 3200 K for 4.5 ps, cooled it to 1400 K in 9 ps and then to 100 K, and relaxed it. r²SCAN at 500 eV (PAW, Γ point, dipole correction) then relaxed it for up to 12 steps, towards 0.12 eV/Å. Atoms tagged 0 stayed where the potentials put them, and those tagged 2 moved as one body. The undoped stacks' and crystalline oxides' values were calculated beforehand in the DFT code, with the same PAW files. A threshold shift is the vacuum step of a blank, which is the same stack with a layer of HfO₂, less this stack's.", "check_against_measurements": "This method missed its check: for six elements, differences between mean shifts were 0.32 V off, where 0.25 was allowed and predicting no change gives 0.44. That supports a large change's direction, and not its size. The other quantities are unchecked. No measured shift was compared for Lu. Measured with Y alone, in other stacks: −0.14 V for 0.1 nm of its oxide, and −0.22 V for 0.7 nm (Zheng et al., IEEE Transactions on Electron Devices, 2022).", "limits": "There is no silicon channel, gate metal or fixed charge, and the layer was put at the interface by hand. The potentials have no explicit long-range electrostatics. PET-MAD's energies favour large dipoles more than r²SCAN's do, so it probably exaggerates differences between layers. The slab's free faces can set its gap. The melt's height is fixed by an assumed volume for each oxide, which the added thickness mostly repeats.", "note": "This is one small glass. Its step scatters from glass to glass by 0.6 to 1.2 V, depending on the layer, so only the mean of many is a prediction. A state's shares are as the DFT code divides it among the atoms, and another division would give other shares.", "zero_of_the_shifts": "The blank only adds HfO₂ to HfO₂, which should shift nothing, yet its vacuum step lies 0.26 ± 0.05 V from that of the stack with no layer, for an unknown cause. So the zero of these shifts is unsure by about that much, and those from the blank were mostly more negative than the measured ones.", "threshold_shift_of_all_cells_V": {"mean": -0.373, "standard_error": 0.077, "cells": 128, "mean_from_the_stack_with_no_layer": -0.108}, "r2SCAN": {"vacuum_step_hafnia_less_silica_eV": -1.298, "slab_gap_eV": 4.143, "highest_filled_state_shares": {"O": 0.95, "Si": 0.0, "Hf": 0.03, "Lu": 0.02, "Y": 0.0}, "lowest_empty_state_shares": {"O": 0.4, "Si": 0.0, "Hf": 0.6, "Lu": 0.0, "Y": 0.0}, "threshold_shift_V": -0.12, "largest_force_left_eV_per_angstrom": 0.091, "dopants": {"Lu": {"effective_coordination_number": 5.79, "oxygen_bond_angstrom": 2.244, "share_of_its_oxygens_on_Si": 0.65, "share_of_its_oxygens_on_Hf": 0.5}, "Y": {"effective_coordination_number": 5.6, "oxygen_bond_angstrom": 2.307, "share_of_its_oxygens_on_Si": 0.55, "share_of_its_oxygens_on_Hf": 0.68}}, "Si_O_Si_bridges": 38, "oxygens_on_one_Si": 20, "O_O_bonds": 0}, "structure_from_the_learned_potentials": {"cell_angstrom": [10.5, 10.5, 29.0], "elements": "O O O O O O Si O O O O O Si Si O O Si O O Si O O Si Si O O O Si O Si Si O O O O O Si O O O Si O O Si Si Si O Si Si Si Si Si O O Si Si O O O O O Si O O Si O O O O O O O Hf O Hf Hf O Hf Hf Hf O Hf O O O O O O O Hf Hf O Hf Hf O O O O Hf O O O Hf O O O O Hf O O O O O Hf O O O Hf Hf Hf O Hf O O O Hf Hf O O O O O O O O O O Hf Hf O O O Hf O Lu O Y O O Lu O Lu Y Lu O O O O O Y O O Y O", "tags": "11011101000011110100001111110101011001101010001011111001111110011000000121112121222212212121211121221121211211122111211112222122112212222121112211111111111111111111", "positions_angstrom": [[7.036, 4.434, 11.04], [2.829, 0.658, 12.928], [5.738, 10.232, 6.194], [7.559, 6.494, 15.257], [5.037, 1.852, 12.932], [4.3, 0.697, 10.676], [6.43, 6.566, 7.423], [2.571, 7.286, 11.44], [1.25, 0.537, 7.307], [0.655, 1.933, 5.187], [3.642, 8.702, 6.632], [6.142, 5.999, 8.944], [6.567, 7.66, 15.948], [4.899, 6.487, 9.866], [10.061, 1.298, 8.97], [6.356, 6.392, 19.596], [0.728, 7.141, 7.824], [2.208, 1.702, 9.409], [9.621, 7.134, 5.277], [8.644, 1.46, 8.162], [10.139, 5.967, 7.581], [3.02, 0.403, 5.514], [6.638, 2.247, 13.219], [10.415, 3.218, 14.719], [5.069, 9.58, 12.653], [0.522, 3.768, 13.3], [9.316, 5.718, 12.687], [2.648, 5.654, 11.48], [0.461, 9.756, 5.082], [5.736, 8.098, 12.376], [0.999, 1.764, 8.344], [3.936, 5.32, 10.498], [2.16, 6.698, 7.171], [0.911, 7.478, 9.41], [7.849, 2.471, 9.221], [4.944, 6.432, 6.708], [1.363, 0.512, 5.691], [9.505, 3.567, 11.084], [7.045, 1.024, 14.254], [7.773, 0.113, 7.936], [3.239, 0.412, 9.478], [8.379, 9.39, 5.765], [6.72, 8.06, 17.541], [7.14, 9.61, 6.822], [4.124, 10.233, 6.572], [3.674, 7.267, 7.343], [6.788, 3.703, 13.93], [10.28, 2.947, 6.172], [1.602, 8.345, 10.607], [8.599, 0.694, 14.715], [7.885, 5.79, 19.388], [7.949, 3.15, 10.711], [1.136, 5.095, 11.17], [0.056, 8.493, 7.228], [9.87, 8.713, 5.775], [4.311, 0.484, 12.277], [0.248, 1.801, 18.22], [7.34, 7.878, 12.458], [7.468, 2.031, 11.847], [3.032, 5.026, 12.918], [1.226, 2.536, 15.375], [9.252, 5.818, 6.225], [8.962, 2.128, 6.71], [5.432, 7.598, 10.883], [10.318, 4.62, 12.023], [9.746, 4.379, 5.581], [3.961, 7.389, 8.938], [6.796, 8.162, 7.486], [7.65, 5.815, 6.63], [4.055, 0.388, 8.065], [0.745, 3.134, 7.487], [2.439, 9.565, 9.886], [5.239, 6.664, 22.388], [3.693, 5.264, 18.615], [10.214, 3.301, 19.604], [9.937, 6.024, 16.639], [5.238, 2.78, 23.861], [6.856, 2.406, 19.664], [3.488, 4.076, 23.491], [4.468, 3.773, 17.071], [1.739, 2.78, 23.864], [6.99, 9.327, 23.489], [10.489, 0.297, 22.103], [6.989, 2.826, 21.907], [3.74, 4.396, 15.339], [5.241, 8.032, 23.859], [5.238, 10.472, 23.913], [8.315, 4.34, 20.014], [3.487, 2.825, 21.906], [1.763, 5.793, 18.618], [3.489, 9.326, 23.489], [1.509, 6.818, 20.291], [6.986, 4.076, 23.491], [8.968, 0.825, 18.179], [5.062, 1.278, 20.346], [1.6, 4.126, 20.037], [3.489, 0.298, 22.1], [2.94, 7.589, 17.804], [8.737, 6.662, 22.389], [10.492, 8.077, 21.903], [2.25, 1.452, 20.236], [9.141, 9.578, 19.206], [10.489, 9.324, 23.49], [2.803, 2.929, 17.907], [3.49, 5.549, 22.102], [5.273, 3.44, 19.107], [4.87, 8.675, 19.466], [1.738, 6.662, 22.387], [0.681, 8.952, 11.779], [9.458, 10.083, 13.928], [0.244, 7.438, 18.048], [8.739, 8.031, 23.86], [8.738, 10.473, 23.918], [4.872, 6.945, 18.121], [1.487, 5.966, 16.406], [1.692, 9.503, 19.628], [10.49, 2.824, 21.909], [3.323, 3.097, 19.874], [0.159, 8.36, 19.843], [3.53, 10.192, 19.8], [8.821, 1.684, 20.235], [5.24, 1.413, 22.389], [3.49, 8.075, 21.904], [1.738, 5.222, 23.914], [5.238, 5.222, 23.916], [2.138, 1.275, 16.926], [1.739, 1.412, 22.391], [8.74, 2.782, 23.864], [8.771, 6.97, 20.166], [6.868, 0.538, 18.58], [8.735, 5.222, 23.917], [6.987, 5.548, 22.102], [8.161, 2.776, 18.018], [6.992, 8.077, 21.904], [1.738, 8.031, 23.858], [6.991, 0.3, 22.101], [1.74, 10.472, 23.917], [1.549, 8.155, 16.461], [10.488, 4.076, 23.493], [2.338, 8.125, 14.608], [4.939, 7.411, 16.007], [3.699, 0.253, 17.886], [8.741, 1.414, 22.392], [10.486, 5.548, 22.103], [7.434, 4.124, 16.348], [5.782, 5.271, 17.072], [7.071, 8.797, 19.652], [9.572, 4.345, 15.532], [1.237, 10.133, 16.124], [3.589, 6.38, 14.555], [10.194, 7.676, 15.486], [7.149, 5.542, 12.766], [1.26, 9.781, 13.656], [8.685, 8.097, 14.033], [6.951, 8.982, 15.106], [9.318, 2.101, 14.39], [8.252, 5.759, 17.789], [5.967, 2.568, 16.516], [3.666, 1.538, 15.639], [5.692, 0.473, 16.514], [0.047, 4.729, 18.212], [5.233, 6.859, 13.311], [3.012, 2.923, 13.964], [8.466, 0.424, 16.293]]}, "structure_after_r2SCAN": {"cell_angstrom": [10.5, 10.5, 29.0], "elements": "O O O O O O Si O O O O O Si Si O O Si O O Si O O Si Si O O O Si O Si Si O O O O O Si O O O Si O O Si Si Si O Si Si Si Si Si O O Si Si O O O O O Si O O Si O O O O O O O Hf O Hf Hf O Hf Hf Hf O Hf O O O O O O O Hf Hf O Hf Hf O O O O Hf O O O Hf O O O O Hf O O O O O Hf O O O Hf Hf Hf O Hf O O O Hf Hf O O O O O O O O O O Hf Hf O O O Hf O Lu O Y O O Lu O Lu Y Lu O O O O O Y O O Y O", "tags": "11011101000011110100001111110101011001101010001011111001111110011000000121112121222212212121211121221121211211122111211112222122112212222121112211111111111111111111", "positions_angstrom": [[7.293, 4.438, 11.053], [3.349, 0.665, 12.91], [5.738, 10.232, 6.194], [8.367, 6.514, 14.878], [5.573, 1.87, 12.705], [4.48, 0.687, 10.575], [6.43, 6.566, 7.423], [2.73, 7.334, 11.41], [1.25, 0.537, 7.307], [0.655, 1.933, 5.187], [3.642, 8.702, 6.632], [6.142, 5.999, 8.944], [7.406, 7.676, 15.592], [5.008, 6.624, 9.884], [10.062, 1.278, 8.963], [7.183, 6.355, 19.261], [0.728, 7.141, 7.824], [2.221, 1.69, 9.411], [9.621, 7.134, 5.277], [8.644, 1.46, 8.162], [10.139, 5.967, 7.581], [3.02, 0.403, 5.514], [7.167, 2.218, 13.088], [10.973, 3.157, 14.429], [5.622, 9.658, 12.528], [0.738, 3.505, 12.87], [9.765, 5.739, 12.437], [2.874, 5.711, 11.501], [0.461, 9.756, 5.082], [6.202, 8.146, 12.183], [0.999, 1.764, 8.344], [4.218, 5.414, 10.622], [2.16, 6.698, 7.171], [0.947, 7.501, 9.405], [7.87, 2.531, 9.135], [4.944, 6.432, 6.708], [1.363, 0.512, 5.691], [9.78, 3.703, 10.659], [7.58, 0.976, 14.085], [7.773, 0.113, 7.936], [3.284, 0.424, 9.501], [8.379, 9.39, 5.765], [7.569, 8.07, 17.19], [7.14, 9.61, 6.822], [4.124, 10.233, 6.572], [3.674, 7.267, 7.343], [7.352, 3.646, 13.838], [10.28, 2.947, 6.172], [1.654, 8.308, 10.625], [9.119, 0.628, 14.584], [8.708, 5.753, 19.034], [8.212, 3.219, 10.577], [1.493, 5.054, 10.955], [0.056, 8.493, 7.228], [9.87, 8.713, 5.775], [4.773, 0.492, 12.155], [1.051, 1.764, 17.908], [7.794, 7.861, 12.148], [8.033, 2.048, 11.739], [3.171, 5.14, 12.974], [1.841, 2.516, 15.008], [9.252, 5.818, 6.225], [8.962, 2.128, 6.71], [5.614, 7.849, 10.714], [10.643, 4.565, 11.729], [9.746, 4.379, 5.581], [3.961, 7.389, 8.938], [6.796, 8.162, 7.486], [7.65, 5.815, 6.63], [4.055, 0.388, 8.065], [0.745, 3.134, 7.487], [2.443, 9.621, 10.017], [6.057, 6.564, 22.056], [4.489, 5.206, 18.277], [10.972, 3.3, 19.22], [10.677, 6.127, 16.218], [6.056, 2.68, 23.529], [7.63, 2.313, 19.351], [4.306, 3.976, 23.159], [5.276, 3.621, 16.749], [2.557, 2.68, 23.532], [7.808, 9.227, 23.157], [11.307, 0.197, 21.771], [7.806, 2.726, 21.575], [4.56, 4.399, 15.075], [6.059, 7.932, 23.527], [6.056, 10.372, 23.581], [9.116, 4.312, 19.685], [4.304, 2.725, 21.574], [2.553, 5.732, 18.243], [4.307, 9.226, 23.157], [2.333, 6.757, 19.938], [7.804, 3.976, 23.159], [9.794, 0.732, 17.922], [5.888, 1.137, 20.025], [2.351, 4.106, 19.713], [4.307, 0.198, 21.767], [3.777, 7.515, 17.441], [9.554, 6.562, 22.057], [11.31, 7.977, 21.571], [3.074, 1.381, 19.904], [9.964, 9.515, 18.952], [11.307, 9.224, 23.158], [3.538, 2.952, 17.632], [4.308, 5.449, 21.77], [6.03, 3.37, 18.878], [5.678, 8.629, 19.088], [2.556, 6.562, 22.055], [0.714, 8.725, 11.886], [10.054, 10.202, 13.694], [0.989, 7.396, 17.726], [9.557, 7.931, 23.528], [9.556, 10.373, 23.586], [5.715, 6.83, 17.77], [2.254, 6.058, 16.02], [2.482, 9.431, 19.125], [11.307, 2.724, 21.577], [4.076, 3.101, 19.578], [0.972, 8.287, 19.538], [4.332, 10.128, 19.439], [9.627, 1.62, 19.919], [6.058, 1.313, 22.056], [4.308, 7.975, 21.572], [2.556, 5.122, 23.582], [6.056, 5.122, 23.584], [2.857, 1.323, 16.676], [2.556, 1.312, 22.059], [9.558, 2.682, 23.532], [9.598, 6.905, 19.841], [7.707, 0.442, 18.371], [9.553, 5.122, 23.585], [7.805, 5.448, 21.769], [9.034, 2.701, 17.75], [7.81, 7.977, 21.571], [2.556, 7.931, 23.526], [7.809, 0.2, 21.769], [2.557, 10.372, 23.584], [2.306, 8.267, 16.32], [11.306, 3.976, 23.161], [3.128, 8.31, 14.501], [5.796, 7.313, 15.72], [4.441, 0.214, 17.535], [9.558, 1.314, 22.06], [11.304, 5.448, 21.771], [8.282, 3.957, 16.086], [6.616, 5.11, 16.784], [7.87, 8.74, 19.347], [10.34, 4.442, 15.174], [1.848, 10.21, 15.928], [4.136, 6.402, 14.509], [10.96, 7.8, 15.081], [7.577, 5.576, 12.761], [1.799, 9.783, 13.621], [9.518, 8.084, 13.38], [7.674, 8.989, 14.716], [9.734, 2.141, 14.615], [9.063, 5.732, 17.44], [6.803, 2.385, 16.391], [4.374, 1.75, 15.443], [6.569, 0.279, 16.336], [0.845, 4.695, 17.806], [5.699, 6.864, 13.069], [3.66, 2.966, 13.761], [9.008, 0.231, 16.137]]}, "run_times": ["melt and quench of 2 cells with the learned potential PET-MAD, 64 runs (164 atoms): 2,047 to 5,212 s each on 4 vCPUs (AMD EPYC, Intel Xeon).", "r²SCAN relaxation, 128 runs (164 atoms): 135 to 1,045 s each on 16 vCPUs (AMD EPYC, Intel Xeon).", "HSE06 single point, 4 runs (164 atoms): 810 to 1,024 s each on 16 vCPUs (Intel Xeon)."]}